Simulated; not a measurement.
{"formula": "La2W2O9", "space_group": "P-1", "property": "a calculation that gave no result", "of": {"calculation": "a search for hops in a learned potential", "settings": {"ion": "O", "by": "vacancy"}}, "method": {"name": "a search for hops in a learned potential, for the crystal as relaxed in r²SCAN", "program": "UPET 0.3.1, and the DFT code"}, "notes": ["The remaining notes are on the crystal's structure and ground state.", "In a wide-gap oxide of Ti, V, Nb, Ta, Mo or W, the gap in r²SCAN is typically 0 to 15% below the measured edge of absorption, by our tests."], "structure": {"cell": {"a": 7.048, "b": 7.292, "c": 7.304, "alpha": 70.42, "beta": 83.41, "gamma": 84.98}, "sites": [["La", "2i", 0.124, 0.4123, 0.2708], ["La", "2i", 0.3427, 0.8486, 0.742], ["W", "2i", 0.2219, 0.9385, 0.2711], ["W", "2i", 0.3435, 0.3543, 0.7971], ["O", "2i", 0.0091, 0.0955, 0.2288], ["O", "2i", 0.1581, 0.7459, 0.4909], ["O", "2i", 0.1545, 0.354, 0.65], ["O", "2i", 0.1818, 0.5282, 0.9038], ["O", "2i", 0.2275, 0.8181, 0.0887], ["O", "2i", 0.3127, 0.0899, 0.4166], ["O", "2i", 0.3564, 0.1973, 0.0544], ["O", "2i", 0.4786, 0.4649, 0.292], ["O", "2i", 0.4873, 0.1542, 0.7233]], "relaxed_in": "r²SCAN", "starting_structure": "a measured one from the Crystallography Open Database"}, "ground_state": {"method": "r²SCAN", "program": "dft", "energy_above_hull_meV_per_atom": 0, "magnetic_order": "none"}, "notes_on_the_results": {"notes": ["No barrier is given for O by vacancies, since the search in the learned potential failed to reach the saddle of a hop that may decide the barrier, and a second search, in PET-OMat, gave no sound path either. So DFT had no sound path to calculate. The search ran in the learned potential PET-MAD, in a supercell of 52 atoms that repeats every 8.4 Å, with the crystal's lattice held. The vacancy and its saddles were then relaxed again in a cell of 312 atoms (16.2 Å), whose energies are given. The potential has no notion of charge. The vacancy can rest in several forms. The lowest turned up only along one of the paths, and is spread out, with 2 O atoms off their sites in place of 3, whose sites span 6.72 Å. Another, which is 0.01 eV lower, is at O4. Another, which is 0.17 eV higher, is at O6. Another, which is 0.29 eV higher, is at O7. Another, which is 0.01 eV higher, is at O3. Those heights are against the first, which is the lowest in the cell of 52 atoms, but not in a larger one. Energies are counted from the vacancy's lowest form. The vacancy's lowest hops are one from O4 to O3, of 2.61 Å, with its saddle at 0.18 eV; one from O4 to O7, of 2.56 Å along [1 −2 1], at 0.31 eV; one from O3 to O7, in which 2 atoms move together, by 2.66 and 2.60 Å, at 0.39 eV (0.58 in the smaller cell); one from O4 to O2, of 2.92 Å, at 0.40 eV (1.81 in the smaller cell); one from O6 to O1, of 2.66 Å, at 0.50 eV. Of 79 candidate hops, 53 were followed to a saddle, and 16 of those proved to be several hops in a row. As the potential relaxes them, without DFT, the hops that it followed to a saddle cross the crystal along [0 1 −1] at 0.86 eV, which fails a check and may be far off. That figure doesn't count as a value. Halfway along, and roughly relaxed by the potential in the smaller cell, 4 hops whose saddles weren't reached lie at 0.23 eV, 0.49 eV, 0.63 eV and 1.96 eV. The search broke down there, so that is no result. Every barrier, place, length and energy here, but the perfect crystal's, comes from structures that the learned potential relaxed and DFT didn't. Fixed settings of the search for hops, unless a run says otherwise: BFGS relaxes the defect's forms to 0.015 eV/Å or for 150 steps, whichever comes first. Each hop is first relaxed halfway along, in up to 5 of the roomiest ways past the atoms in between. Only hops that may bear on a barrier, and a few more, get a band, by one of those ways. Another way gets one only if its middle lies below that band's top, so a lower way can be missed. A band starts with 5 to 9 images between its ends, and has springs of 1 eV/Å² and the improved tangent. FIRE moves it to 0.3 eV/Å or for 25 steps, and then, with its top image climbing and looser limits for the others, to 0.04 eV/Å or for 80 steps. A band that passes a resting place is split there. A top image that hasn't settled is then moved on its own, by BFGS. A hop is given up if its ends relax to other places, if over 0.12 eV/Å is left on its top image, or if an atom jumps over 2.2 Å between images. In a larger cell BFGS relaxes each form and saddle to 0.01 eV/Å or for 110 steps, with a saddle kept from moving along its unstable mode, or along its band if none is found. It counts as lost there if its fastest atom's distance to one of its 4 nearest neighbours changes by over 0.3 Å. Any band still running 120 minutes into the search is stopped, and so is any relaxation at 180 minutes. Fixed settings of the denser bands in PET-MAD: up to 12 hops that still have no saddle, and may decide the easiest path or the barrier that was asked for, get such bands from two starts, and keep the lower. Those have 7 to 35 images between their ends, whatever number the run has set, and springs of 5 eV/Å². FIRE moves them whole for up to 250 steps, and only then do their top images climb, by BFGS. They are given up 220 minutes into the search, and in this potential the search's other two limits on time are 180 minutes longer than usual. Within one search, any second potential only recalculates the energies, with no atom moved, and its figures aren't given here."]}, "run_times": {"this_calculation": ["The learned potential PET-MAD, relaxations and nudged elastic bands for a vacancy's hops, then single points of the smaller cell in PET-OMat (51 atoms, at least 53 paths, minima and saddles relaxed again with 311 atoms): 4.2 h on 16 vCPUs (AMD EPYC).", "The learned potential PET-OMat, relaxations and nudged elastic bands for a vacancy's hops, unfinished (51 atoms): 84 s on 16 vCPUs (AMD EPYC).", "Together these used 68 vCPU-hours."]}}